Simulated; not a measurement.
{"material": "TiN(001) on Sc₂Si₂O₇(110) (thortveitite structure)", "family": "metal films on oxides and halides", "design": {"metal": "TiN(001)", "substrate": "Sc2Si2O7(110)"}, "interface": "TiN(001) on Sc₂Si₂O₇(110) (thortveitite structure)", "metal_structure": "rock salt", "model": "A clean film on a clean face, at 0 K. It is strained to a common cell with at least six of its atoms to a layer, and never to a smaller one or a multiple of that, even where the two lattices match, so it usually meets the face at many different sites. The work of adhesion is the work to part them, or twice the metal's surface energy if that is less. The contact angle follows from it by the Young–Dupré equation.", "method": "r²SCAN+rVV10 with PAW at 450 eV, in the DFT code. The learned potential PET-MAD searched for the face's reconstruction and the film's placing, and DFT relaxed the lowest that it found, with the ceramic's lower half held and the film's outer layers rigid. There is no dipole correction. Each material's crystal and surface energy, and an insulator's band edges, were calculated once beforehand, and aren't among this design's timed runs.", "check_against_measurements": {"summary": "The work of adhesion was compared with published wetting, mostly read at second hand (Harding 1970, Ogino 1973, Li 1992, Gladkikh 2015, and others). Nearly all is of liquid drops, whose works were divided by 0.78, the median ratio of the liquids' measured tensions to the calculated surface energies. On 46 pairs, changes were 0.73 J/m² off, against 0.84 for predicting none, but changes of substrate alone were no better than predicting none, and Fe, Co and Ni on silica came out about 1 J/m² too low. So the least change is supported only for a change of metal. A single contact angle, fitted to all pairs, does better, at 0.60. Pairs that reacted in the laboratory were left out, though some are allowed here, such as Ti on MgO. The angle was not scored, and the height and the barrier are unchecked. Three pairs that were found later, on Y₂O₃ and BaTiO₃, were missed by 0.4 to 0.6 J/m², and leave those figures nearly as they are. Only 16 of the listed crystals were compared, so the rest are unchecked, as are films of Sb, Bi and compounds.", "properties": {"work of adhesion": {"bar": "missed, with an error in a change of 0.73 J/m² where at most 0.45 was allowed, and 73% of signs right where 80% were needed", "least_change_taken_as_resolved": "0.8 J/m²"}}, "failed": {"a work of adhesion's change between two substrates": "an error in a change of 0.68 J/m², against a bar of 0.45 and 0.60 for predicting no change"}}, "warnings": ["The film is perfectly ordered, and none of its elements is let gather at a face. Its contact angle is only formal."], "work_of_adhesion_J_per_m2": 1.02, "work_to_part_J_per_m2": 1.02, "work_to_part_before_sides_relax_J_per_m2": 1.9, "work_to_part_by_PET_MAD_J_per_m2": 0.65, "given_back_as_sides_relax_J_per_m2": {"film": 0.23, "ceramic": 0.65}, "contact_angle_degrees": 115, "metal_surface_energy_J_per_m2": 1.78, "ceramic_surface_energy_mean_of_both_faces_J_per_m2": 1.24, "first_layer_above_highest_ceramic_atom_angstrom": 2.02, "first_layer_to_nearest_ceramic_atom": {"N–O": {"least_angstrom": 2.57, "mean_angstrom": 2.78, "film_atoms": 8, "film_atoms_near_the_least": 7, "near_means_within_angstrom": 0.35}, "N–Sc": {"least_angstrom": 2.29, "mean_angstrom": 3.2, "film_atoms": 8, "film_atoms_near_the_least": 2, "near_means_within_angstrom": 0.35}, "N–Si": {"least_angstrom": 3.09, "mean_angstrom": 3.55, "film_atoms": 8, "film_atoms_near_the_least": 4, "near_means_within_angstrom": 0.35}, "Ti–O": {"least_angstrom": 2.06, "mean_angstrom": 2.47, "film_atoms": 8, "film_atoms_near_the_least": 6, "near_means_within_angstrom": 0.35}, "Ti–Sc": {"least_angstrom": 3.01, "mean_angstrom": 3.19, "film_atoms": 8, "film_atoms_near_the_least": 7, "near_means_within_angstrom": 0.35}, "Ti–Si": {"least_angstrom": 3.25, "mean_angstrom": 3.49, "film_atoms": 8, "film_atoms_near_the_least": 6, "near_means_within_angstrom": 0.35}}, "in_the_top_angstrom_of_a_cell_of_the_bare_face": "2 O, 1 Sc and 1 Si", "area_angstrom2": 74.3, "film_principal_strains": [0.0584, -0.0174], "angle_as_laid_between_film_shortest_in_plane_bond_and_face_shortest_repeat_degrees": 17.2, "k_mesh": [4, 2, 1], "electron_barrier_with_HSE06_edges_eV": 1.4, "ceramic_HSE06_gap_on_its_mesh_eV": 6.42, "barrier_range_over_the_middle_atoms_eV": 0.68, "barrier_definition": "The bulk's HSE06 conduction edge, lined up on the electrostatic potential at the slab's middle atoms, less the slab's r²SCAN+rVV10 Fermi level. The range is the span of those atoms' line-ups. That span is between single sites of a thin, relaxed slab, and isn't the mean's error. In 173 test designs the innermost atoms alone moved the mean by at most about 0.25 eV.", "bulk_HSE06_and_r2SCAN_edges_seconds_on_16_CPUs": 15, "crystals": ["Sc₂Si₂O₇ is indexed in C2/m, with a = 6.503 Å, b = 8.477 Å, c = 4.677 Å, β = 102.8°, as DFT relaxed it. It started from the Crystallography Open Database's entry 1528085, which PET-MAD relaxed first."], "structure_relaxed_by_PET_MAD": {"cell_angstrom": [[3.958, 5.293, 0.0], [-10.071, 5.293, 0.0], [0.0, 0.0, 28.573]], "elements": ["O", "O", "O", "O", "O", "O", "Sc", "Sc", "Sc", "Si", "Si", "Si", "O", "O", "O", "O", "O", "O", "O", "O", "O", "Si", "Si", "Si", "Sc", "Sc", "Sc", "O", "O", "O", "O", "O", "O", "O", "O", "O", "O", "O", "O", "Sc", "Sc", "Sc", "Si", "Si", "Si", "O", "O", "O", "O", "O", "O", "O", "O", "O", "Si", "Si", "Si", "Sc", "Sc", "Sc", "O", "O", "O", "O", "O", "O", "Ti", "Ti", "Ti", "Ti", "Ti", "Ti", "Ti", "Ti", "N", "N", "N", "N", "N", "N", "N", "N", "Ti", "Ti", "Ti", "Ti", "Ti", "Ti", "Ti", "Ti", "N", "N", "N", "N", "N", "N", "N", "N", "Ti", "Ti", "Ti", "Ti", "Ti", "Ti", "Ti", "Ti", "N", "N", "N", "N", "N", "N", "N", "N", "Ti", "Ti", "Ti", "Ti", "Ti", "Ti", "Ti", "Ti", "N", "N", "N", "N", "N", "N", "N", "N"], "positions_angstrom": [[-3.613, 8.134, 5.71], [1.782, 2.841, 5.71], [-2.895, 2.841, 5.71], [-0.63, 5.862, 5.5], [-5.306, 5.862, 5.5], [0.089, 0.569, 5.5], [-6.718, 4.608, 6.15], [2.635, 4.608, 6.15], [-2.041, 4.608, 6.15], [-4.389, 6.877, 6.372], [1.006, 1.584, 6.372], [0.288, 6.877, 6.372], [-3.303, 5.864, 7.137], [-7.979, 5.864, 7.137], [1.374, 5.864, 7.137], [-5.322, 7.473, 7.575], [0.073, 2.179, 7.575], [-0.645, 7.473, 7.575], [-6.113, 4.307, 8.031], [-6.831, 9.6, 8.031], [-1.436, 4.307, 8.031], [-5.221, 3.122, 8.72], [-5.94, 8.415, 8.72], [-0.545, 3.122, 8.72], [-2.869, 5.521, 9.165], [-7.545, 5.521, 9.165], [1.808, 5.521, 9.165], [-4.742, 9.096, 9.593], [0.653, 3.803, 9.593], [-4.024, 3.803, 9.593], [-2.212, 7.425, 9.595], [-6.888, 7.425, 9.595], [-1.494, 2.132, 9.595], [-4.258, 6.305, 10.433], [-9.036, 6.356, 10.596], [0.445, 6.243, 10.797], [-6.465, 4.757, 10.833], [2.959, 4.54, 10.673], [-1.768, 4.636, 10.784], [-3.626, 8.202, 11.02], [1.806, 2.887, 11.079], [-2.879, 2.917, 11.129], [-9.957, 5.371, 11.51], [-0.493, 5.194, 11.623], [-5.159, 5.465, 11.483], [-4.928, 9.729, 12.305], [0.325, 3.932, 12.287], [-4.278, 4.373, 12.314], [-1.151, 6.027, 12.854], [-5.544, 6.783, 12.406], [-0.883, 0.931, 12.456], [-2.869, 8.081, 12.95], [-7.738, 7.78, 13.341], [-2.499, 2.69, 13.326], [-2.003, 6.986, 13.817], [-6.274, 7.166, 13.822], [-1.683, 1.331, 13.818], [-3.907, 9.489, 13.984], [0.778, 3.45, 14.26], [-3.732, 4.135, 14.267], [-5.42, 8.334, 14.58], [-0.412, 1.762, 14.731], [-0.993, 7.882, 14.712], [-3.092, 6.097, 14.617], [-6.472, 5.682, 14.539], [1.373, 5.427, 14.488], [4.935, 10.606, 16.78], [2.149, 9.203, 16.932], [-0.733, 7.855, 16.786], [0.582, 11.792, 16.754], [-2.358, 10.579, 16.77], [-5.06, 9.116, 16.851], [-3.719, 13.175, 16.971], [3.674, 6.586, 16.762], [4.295, 8.625, 16.638], [1.488, 7.272, 16.746], [2.711, 11.171, 16.762], [-0.032, 9.811, 16.618], [-2.905, 8.535, 16.647], [-1.658, 12.462, 16.861], [-4.373, 11.181, 16.7], [3.018, 4.564, 16.759], [2.991, 4.618, 18.873], [4.222, 8.566, 18.84], [1.469, 7.218, 18.866], [2.686, 11.214, 18.866], [-0.094, 9.854, 18.82], [-2.835, 8.528, 18.818], [-1.54, 12.456, 18.896], [-4.368, 11.156, 18.856], [4.83, 10.542, 18.837], [2.079, 9.213, 18.87], [-0.683, 7.886, 18.84], [0.55, 11.826, 18.82], [-2.227, 10.505, 18.83], [-4.961, 9.18, 18.858], [-3.728, 13.172, 18.897], [3.61, 6.581, 18.84], [4.815, 10.525, 20.961], [2.072, 9.202, 20.961], [-0.672, 7.878, 20.961], [0.543, 11.848, 20.961], [-2.2, 10.525, 20.961], [-4.943, 9.202, 20.961], [-3.728, 13.172, 20.961], [3.6, 6.555, 20.961], [4.207, 8.54, 20.961], [1.464, 7.217, 20.961], [2.679, 11.187, 20.961], [-0.064, 9.864, 20.961], [-2.808, 8.54, 20.961], [-1.592, 12.51, 20.961], [-4.336, 11.187, 20.961], [2.992, 4.57, 20.961], [2.992, 4.57, 23.073], [4.207, 8.54, 23.073], [1.464, 7.217, 23.073], [2.679, 11.187, 23.073], [-0.064, 9.864, 23.073], [-2.808, 8.54, 23.073], [-1.592, 12.51, 23.073], [-4.336, 11.187, 23.073], [4.815, 10.525, 23.073], [2.072, 9.202, 23.073], [-0.672, 7.878, 23.073], [0.543, 11.848, 23.073], [-2.2, 10.525, 23.073], [-4.943, 9.202, 23.073], [-3.728, 13.172, 23.073], [3.6, 6.555, 23.073]]}, "structure_relaxed_by_DFT": {"cell_angstrom": [[3.958, 5.293, 0.0], [-10.071, 5.293, 0.0], [0.0, 0.0, 28.573]], "elements": ["O", "O", "O", "O", "O", "O", "Sc", "Sc", "Sc", "Si", "Si", "Si", "O", "O", "O", "O", "O", "O", "O", "O", "O", "Si", "Si", "Si", "Sc", "Sc", "Sc", "O", "O", "O", "O", "O", "O", "O", "O", "O", "O", "O", "O", "Sc", "Sc", "Sc", "Si", "Si", "Si", "O", "O", "O", "O", "O", "O", "O", "O", "O", "Si", "Si", "Si", "Sc", "Sc", "Sc", "O", "O", "O", "O", "O", "O", "Ti", "Ti", "Ti", "Ti", "Ti", "Ti", "Ti", "Ti", "N", "N", "N", "N", "N", "N", "N", "N", "Ti", "Ti", "Ti", "Ti", "Ti", "Ti", "Ti", "Ti", "N", "N", "N", "N", "N", "N", "N", "N", "Ti", "Ti", "Ti", "Ti", "Ti", "Ti", "Ti", "Ti", "N", "N", "N", "N", "N", "N", "N", "N", "Ti", "Ti", "Ti", "Ti", "Ti", "Ti", "Ti", "Ti", "N", "N", "N", "N", "N", "N", "N", "N"], "positions_angstrom": [[-3.613, 8.134, 5.71], [1.782, 2.841, 5.71], [-2.895, 2.841, 5.71], [-0.63, 5.862, 5.5], [-5.306, 5.862, 5.5], [0.089, 0.569, 5.5], [-6.718, 4.608, 6.15], [2.635, 4.608, 6.15], [-2.041, 4.608, 6.15], [-4.389, 6.877, 6.372], [1.006, 1.584, 6.372], [0.288, 6.877, 6.372], [-3.303, 5.864, 7.137], [-7.979, 5.864, 7.137], [1.374, 5.864, 7.137], [-5.322, 7.473, 7.575], [0.073, 2.179, 7.575], [-0.645, 7.473, 7.575], [-6.113, 4.307, 8.031], [-6.831, 9.6, 8.031], [-1.436, 4.307, 8.031], [-5.221, 3.122, 8.72], [-5.94, 8.415, 8.72], [-0.545, 3.122, 8.72], [-2.869, 5.521, 9.165], [-7.545, 5.521, 9.165], [1.808, 5.521, 9.165], [-4.742, 9.096, 9.593], [0.653, 3.803, 9.593], [-4.024, 3.803, 9.593], [-2.212, 7.425, 9.595], [-6.888, 7.425, 9.595], [-1.494, 2.132, 9.595], [-4.269, 6.308, 10.384], [-9.041, 6.356, 10.555], [0.44, 6.247, 10.76], [-6.465, 4.768, 10.805], [2.96, 4.532, 10.63], [-1.763, 4.636, 10.741], [-3.655, 8.198, 11.051], [1.797, 2.89, 11.118], [-2.88, 2.926, 11.181], [-9.964, 5.373, 11.476], [-0.5, 5.204, 11.602], [-5.145, 5.458, 11.463], [-4.941, 9.73, 12.269], [0.321, 3.943, 12.256], [-4.246, 4.38, 12.279], [-1.183, 6.049, 12.81], [-5.493, 6.814, 12.362], [-0.909, 0.937, 12.392], [-2.855, 8.154, 12.929], [-7.731, 7.776, 13.276], [-2.497, 2.678, 13.28], [-2.005, 7.032, 13.781], [-6.261, 7.189, 13.767], [-1.69, 1.321, 13.778], [-3.923, 9.548, 13.984], [0.746, 3.446, 14.284], [-3.698, 4.178, 14.307], [-5.435, 8.36, 14.547], [-0.397, 1.709, 14.672], [-0.97, 7.9, 14.66], [-3.125, 6.183, 14.577], [-6.433, 5.704, 14.472], [1.364, 5.432, 14.446], [4.952, 10.63, 16.704], [2.202, 9.188, 16.806], [-0.768, 7.856, 16.718], [0.533, 11.813, 16.681], [-2.35, 10.575, 16.689], [-5.033, 9.127, 16.746], [-3.707, 13.189, 16.849], [3.742, 6.537, 16.676], [4.301, 8.625, 16.573], [1.501, 7.271, 16.697], [2.715, 11.181, 16.713], [-0.041, 9.809, 16.556], [-2.892, 8.534, 16.594], [-1.624, 12.453, 16.812], [-4.354, 11.183, 16.62], [3.034, 4.575, 16.702], [3.015, 4.611, 18.805], [4.243, 8.561, 18.734], [1.469, 7.223, 18.785], [2.69, 11.208, 18.785], [-0.082, 9.852, 18.706], [-2.841, 8.532, 18.746], [-1.555, 12.472, 18.82], [-4.335, 11.154, 18.774], [4.84, 10.54, 18.758], [2.089, 9.209, 18.76], [-0.683, 7.887, 18.764], [0.549, 11.828, 18.744], [-2.218, 10.507, 18.749], [-4.947, 9.186, 18.774], [-3.719, 13.174, 18.792], [3.626, 6.58, 18.751], [4.819, 10.526, 20.876], [2.076, 9.203, 20.876], [-0.668, 7.88, 20.876], [0.548, 11.85, 20.876], [-2.196, 10.526, 20.876], [-4.939, 9.203, 20.876], [-3.724, 13.173, 20.876], [3.604, 6.556, 20.876], [4.212, 8.541, 20.876], [1.468, 7.218, 20.876], [2.683, 11.188, 20.876], [-0.06, 9.864, 20.876], [-2.803, 8.541, 20.876], [-1.588, 12.511, 20.876], [-4.332, 11.188, 20.876], [2.996, 4.571, 20.876], [2.996, 4.571, 22.988], [4.212, 8.541, 22.988], [1.468, 7.218, 22.988], [2.683, 11.188, 22.988], [-0.06, 9.864, 22.988], [-2.803, 8.541, 22.988], [-1.588, 12.511, 22.988], [-4.332, 11.188, 22.988], [4.819, 10.526, 22.988], [2.076, 9.203, 22.988], [-0.668, 7.88, 22.988], [0.548, 11.85, 22.988], [-2.196, 10.526, 22.988], [-4.939, 9.203, 22.988], [-3.724, 13.173, 22.988], [3.604, 6.556, 22.988]]}, "run_times": ["search of a film's placings with PET-MAD (130 atoms): 144 s on 16 vCPUs (AMD EPYC).", "r²SCAN+rVV10 relaxation of a slab, 5 runs (64 to 130 atoms): 49 to 262 s each on 16 vCPUs (AMD EPYC, Intel Xeon).", "r²SCAN+rVV10 levels of a slab (130 atoms): 43 s on 16 vCPUs (AMD EPYC)."]}